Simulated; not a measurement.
{"formula": "Cu2TiSb", "space_group": "P4/mmm", "property": "Mössbauer parameters", "of": {"nucleus": "121Sb"}, "method": {"name": "r²SCAN", "program": "dft", "known_error": "In our tests its isomer shifts missed 16 measured ones by 0.5 mm/s on average, and its quadrupole couplings missed 83 measured ones of various elements, three of them Sb's, by 10% in the median."}, "notes": ["The parameters are for atoms at rest. Velocities are for the γ ray of 37.13 keV. The coupling is eQVzz, for the ground level's tabulated quadrupole moment Q of −543 mb (Stone, IAEA, INDC(NDS)-0833, 2021).", "The isomer shift is against InSb, from the density at the nucleus by a straight line that is fitted to the measured shifts of 16 sites. In our tests that line put InSb itself at +0.47 mm/s, and not at zero. How well it ranks similar crystals hasn't been tested.", "Spin–orbit coupling is left out, which can move the gradients at and beside Sb. In our tests it moved some heavy elements' by next to nothing, and Bi's in Bi₂Se₃ by over half."], "structure": {"cell": {"a": 3.905, "c": 4.015}, "sites": [["Cu", "2e", 0, 0.5, 0.5], ["Ti", "1a", 0, 0, 0], ["Sb", "1c", 0.5, 0.5, 0]], "relaxed_in": "r²SCAN", "starting_structure": "a calculated one from the Alexandria database"}, "values": {"sites": {"Sb": {"isomer_shift_mm_per_s": 1.67, "quadrupole_coupling_mm_per_s": -9.75, "Vzz_1e21_V_per_m2": 22.2, "asymmetry": 0, "Vzz_axis": "along c"}}}, "ground_state": {"method": "r²SCAN", "program": "dft", "energy_above_hull_meV_per_atom": 120, "magnetic_order": "none"}, "notes_on_the_results": {"notes": ["By Löwdin's projections, Sb's valence shell holds 1.60 s and 3.85 p electrons, of which the p orbital along the axis of Vzz holds 1.22 electrons, and the two across it 1.31 each on average. These counts move charge from anions to cations, so they compare only between sites with like neighbours, and to about 0.03 electron. In our tests an imbalance of under 0.2 electron followed the gradient poorly. In a few test crystals an s electron was worth about −19 mm/s of shift, and a p electron +1."]}, "run_times": {"this_property": ["r²SCAN single point with electric field gradients (4 atoms, 16,000 k-points): 17 s on 16 vCPUs (AMD EPYC).", "r²SCAN single point with electric field gradients (4 atoms, 6,300 k-points): 28 s on 4 vCPUs (AMD EPYC).", "r²SCAN single point (4 atoms, 3,528 k-points): 19 s on 4 vCPUs (AMD EPYC).", "Together these used 7.7 vCPU-minutes."]}}